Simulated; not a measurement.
{"formula": "CaFeTaO5", "space_group": "C2/c", "property": "infrared spectrum", "method": {"name": "r²SCAN+U (U = 2.5 eV on Fe), from the harmonic vibrations at Γ and the Born charges, with those charges from Berry phases, and with the electronic permittivity in HSE06", "program": "dft", "known_error": "In our tests of r²SCAN on 200 measured infrared and Raman lines of 41 crystals, half of the frequencies were within 1.6% and nine in ten within 7%, soft ones worst, but no intensity was compared with a measurement; none of those tests was on a magnet."}, "notes": ["In our tests HSE06's electronic permittivity was 5% below the measured one in MnO, and 7 to 25% below PBEsol+U's in four oxides.", "By symmetry, the optical modes are 9Ag + 12Bg, seen in Raman spectra alone; and 11Au + 13Bu, seen in infrared spectra alone.", "Only a few kinds of bond are examined in naming a mode's motion, so it may also stretch others.", "The lines are at their harmonic, transverse frequencies. Stability away from Γ wasn't calculated. Intensities are areas, averaged over directions and for a mole of the formula as it's written. A relative one has the largest as 100, and is null where symmetry forbids the line. Brackets give the direction of the field that is absorbed. Only the main shares of the kinetic energy are given.", "The values leave out spin–orbit coupling.", "The remaining notes are on the crystal's structure and ground state.", "In our tests on oxides, the gap in r²SCAN with a U missed measured ones by 0.5 eV on average, and was about as often too wide as too narrow.", "r²SCAN+U can choose the wrong magnetic order, or give one to a crystal that really has none."], "values": {"infrared_active_lines": 24, "strongest_line_cm-1": 528, "its_intensity_km_per_mol": 1897, "total_intensity_km_per_mol": 10066, "highest_polar_longitudinal_frequency_cm-1": 825, "lines": [{"frequency_cm-1": 42, "symmetry": "Bg", "relative_intensity": null, "raman_active": true, "kinetic_energy": "O 50%, Ca 45%"}, {"frequency_cm-1": 72, "symmetry": "Bu (⊥ b)", "relative_intensity": 0, "raman_active": false, "kinetic_energy": "Ca 46%, Ta 37%"}, {"frequency_cm-1": 74, "symmetry": "Bu (⊥ b)", "relative_intensity": 17, "raman_active": false, "kinetic_energy": "Ta 43%, Ca 36%"}, {"frequency_cm-1": 93, "symmetry": "Au (∥ b)", "relative_intensity": 0, "raman_active": false, "kinetic_energy": "Ta 58%, O 35%"}, {"frequency_cm-1": 102, "symmetry": "Bg", "relative_intensity": null, "raman_active": true, "kinetic_energy": "Ca 46%, O 44%"}, {"frequency_cm-1": 103, "symmetry": "Bu (⊥ b)", "relative_intensity": 19, "raman_active": false, "kinetic_energy": "O 46%, Ta 29%, Fe 19%"}, {"frequency_cm-1": 119, "symmetry": "Ag", "relative_intensity": null, "raman_active": true, "kinetic_energy": "O 61%, Fe 23%, Ca 16%"}, {"frequency_cm-1": 131, "symmetry": "Bg", "relative_intensity": null, "raman_active": true, "kinetic_energy": "O 52%, Fe 40%"}, {"frequency_cm-1": 160, "symmetry": "Bu (⊥ b)", "relative_intensity": 7, "raman_active": false, "kinetic_energy": "O 48%, Fe 32%, Ta 16%"}, {"frequency_cm-1": 180, "symmetry": "Bu (⊥ b)", "relative_intensity": 13, "raman_active": false, "kinetic_energy": "Ca 52%, O 41%"}, {"frequency_cm-1": 190, "symmetry": "Au (∥ b)", "relative_intensity": 2, "raman_active": false, "kinetic_energy": "Ta 63%, O 20%, Ca 17%"}, {"frequency_cm-1": 190, "symmetry": "Bg", "relative_intensity": null, "raman_active": true, "kinetic_energy": "Ca 58%, Fe 21%, O 20%"}, {"frequency_cm-1": 200, "symmetry": "Au (∥ b)", "relative_intensity": 10, "raman_active": false, "kinetic_energy": "O 67%, Fe 18%"}, {"frequency_cm-1": 205, "symmetry": "Ag", "relative_intensity": null, "raman_active": true, "kinetic_energy": "O 52%, Fe 30%, Ca 17%"}, {"frequency_cm-1": 211, "symmetry": "Bg", "relative_intensity": null, "raman_active": true, "kinetic_energy": "Fe 37%, Ca 35%, O 27%"}, {"frequency_cm-1": 225, "symmetry": "Bu (⊥ b)", "relative_intensity": 18, "raman_active": false, "kinetic_energy": "O 51%, Ca 19%, Ta 16%"}, {"frequency_cm-1": 225, "symmetry": "Au (∥ b)", "relative_intensity": 0, "raman_active": false, "kinetic_energy": "O 36%, Ta 31%, Fe 17%"}, {"frequency_cm-1": 228, "symmetry": "Ag", "relative_intensity": null, "raman_active": true, "kinetic_energy": "Ca 63%, O 34%"}, {"frequency_cm-1": 240, "symmetry": "Au (∥ b)", "relative_intensity": 23, "raman_active": false, "kinetic_energy": "Ca 43%, O 29%, Ta 24%"}, {"frequency_cm-1": 241, "symmetry": "Bu (⊥ b)", "relative_intensity": 31, "raman_active": false, "kinetic_energy": "O 62%"}, {"frequency_cm-1": 277, "symmetry": "Bu (⊥ b)", "relative_intensity": 28, "raman_active": false, "kinetic_energy": "O 81%, Ta 18%"}, {"frequency_cm-1": 317, "symmetry": "Bg", "relative_intensity": null, "raman_active": true, "kinetic_energy": "O 64%, Fe 34%"}, {"frequency_cm-1": 321, "symmetry": "Ag", "relative_intensity": null, "raman_active": true, "kinetic_energy": "O 97%"}, {"frequency_cm-1": 332, "symmetry": "Au (∥ b)", "relative_intensity": 36, "raman_active": false, "kinetic_energy": "O 88%"}, {"frequency_cm-1": 350, "symmetry": "Bg", "relative_intensity": null, "raman_active": true, "kinetic_energy": "O 88%"}, {"frequency_cm-1": 363, "symmetry": "Bu (⊥ b)", "relative_intensity": 23, "raman_active": false, "kinetic_energy": "O 59%, Fe 27%"}, {"frequency_cm-1": 370, "symmetry": "Au (∥ b)", "relative_intensity": 12, "raman_active": false, "kinetic_energy": "O 75%, Ta 23%"}, {"frequency_cm-1": 399, "symmetry": "Au (∥ b)", "relative_intensity": 6, "raman_active": false, "kinetic_energy": "O 68%, Ta 15%"}, {"frequency_cm-1": 406, "symmetry": "Ag", "relative_intensity": null, "raman_active": true, "kinetic_energy": "O 87%"}, {"frequency_cm-1": 417, "symmetry": "Bu (⊥ b)", "relative_intensity": 13, "raman_active": false, "kinetic_energy": "O 65%, Fe 25%", "motion": "stretches Ta–O"}, {"frequency_cm-1": 426, "symmetry": "Bg", "relative_intensity": null, "raman_active": true, "kinetic_energy": "O 85%"}, {"frequency_cm-1": 434, "symmetry": "Ag", "relative_intensity": null, "raman_active": true, "kinetic_energy": "O 79%, Fe 20%"}, {"frequency_cm-1": 440, "symmetry": "Au (∥ b)", "relative_intensity": 2, "raman_active": false, "kinetic_energy": "O 77%"}, {"frequency_cm-1": 494, "symmetry": "Bg", "relative_intensity": null, "raman_active": true, "kinetic_energy": "O 86%"}, {"frequency_cm-1": 506, "symmetry": "Ag", "relative_intensity": null, "raman_active": true, "kinetic_energy": "O 100%"}, {"frequency_cm-1": 528, "symmetry": "Bu (⊥ b)", "relative_intensity": 100, "raman_active": false, "kinetic_energy": "O 95%", "motion": "stretches Ta–O"}, {"frequency_cm-1": 581, "symmetry": "Bu (⊥ b)", "relative_intensity": 60, "raman_active": false, "kinetic_energy": "O 88%", "motion": "stretches Fe–O and Ta–O"}, {"frequency_cm-1": 601, "symmetry": "Au (∥ b)", "relative_intensity": 76, "raman_active": false, "kinetic_energy": "O 85%", "motion": "stretches Fe–O"}, {"frequency_cm-1": 633, "symmetry": "Bg", "relative_intensity": null, "raman_active": true, "kinetic_energy": "O 90%", "motion": "stretches Fe–O and Ta–O"}, {"frequency_cm-1": 657, "symmetry": "Ag", "relative_intensity": null, "raman_active": true, "kinetic_energy": "O 90%", "motion": "stretches Fe–O"}, {"frequency_cm-1": 668, "symmetry": "Bu (⊥ b)", "relative_intensity": 32, "raman_active": false, "kinetic_energy": "O 91%", "motion": "stretches Fe–O and Ta–O"}, {"frequency_cm-1": 672, "symmetry": "Bg", "relative_intensity": null, "raman_active": true, "kinetic_energy": "O 95%", "motion": "stretches Ta–O"}, {"frequency_cm-1": 777, "symmetry": "Au (∥ b)", "relative_intensity": 0, "raman_active": false, "kinetic_energy": "O 98%", "motion": "stretches Ta–O and Fe–O"}, {"frequency_cm-1": 843, "symmetry": "Ag", "relative_intensity": null, "raman_active": true, "kinetic_energy": "O 100%", "motion": "stretches Ta–O and Fe–O"}, {"frequency_cm-1": 900, "symmetry": "Bg", "relative_intensity": null, "raman_active": true, "kinetic_energy": "O 97%", "motion": "stretches Ta–O"}]}, "structure": {"cell": {"a": 6.805, "b": 9.145, "c": 7.462, "beta": 114.26}, "sites": [["Ca", "4e", 0, 0.328, 0.25], ["Fe", "4e", 0, 0.6836, 0.25], ["Ta", "4a", 0, 0, 0], ["O", "4e", 0, 0.0694, 0.25], ["O", "8f", 0.1046, 0.2008, 0.6013], ["O", "8f", 0.1944, 0.4492, 0.9184]], "relaxed_in": "r²SCAN+U (U = 2.5 eV on Fe)", "starting_structure": "a calculated one from the Open Quantum Materials Database"}, "ground_state": {"method": "r²SCAN+U", "program": "dft", "energy_above_hull_meV_per_atom": 47, "magnetic_order": "antiferromagnetic"}, "notes_on_the_results": {"notes": ["The Born charges, as means over directions and each element's atoms, are 2.49 for Ca, 3.15 for Fe, 7.36 for Ta and −2.60 for O. A line's dipole needn't follow from the mean Born charges, since their principal values run from −5.73 to −1.30 for O."]}, "run_times": {"this_property": ["r²SCAN+U finite-difference Γ-point phonons with their ground state (32 atoms, 24 k-points, spin-polarised): 9.6 min on 16 vCPUs (AMD EPYC).", "r²SCAN+U single point with Berry-phase polarisation, 25 runs (32 atoms, 36 k-points, spin-polarised): 13 to 41 s each on 16 vCPUs, summing to 12 min.", "HSE06 single point (32 atoms, 8 k-points, spin-polarised): 54 s on 16 vCPUs (AMD EPYC).", "HSE06 DFPT permittivity and Born charges with their ground state (32 atoms, 8 k-points, further k-points of its own for the field's response, spin-polarised): 8.1 min on 32 vCPUs (AMD EPYC).", "Together these used 10 vCPU-hours."]}}